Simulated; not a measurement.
{"material": "amorphous Si₀.₈La₀.₂O₁.₉ on Ge", "family": "amorphous insulators on silicon, germanium and other cubic channels", "design": {"channel": "Ge", "host": "Si", "guest": "La", "share": 0.2, "nitrogen": 0}, "what": "one periodic stack of amorphous Si₀.₈La₀.₂O₁.₉ and Ge(001), with two interfaces", "formula": "La10Ge88O111Si40", "method": "A stack is periodic, with two abrupt interfaces on Ge(001), and has no native oxide, interlayer, hydrogen or fixed charge. The insulator has just enough extra anions to take the electrons of the faces' cut bonds. The insulator was melted and quenched between the faces by the learned potential PET-MAD, with every mass set to 25 u, under restraints that keep the channel whole, its back bonds free of anions, the anions apart and the film unpolarised. Then r²SCAN relaxed it for up to about eight steps at one k-point, with the channel's inner planes held, and lined up the two sides by the potentials at their atoms. The insulator's edges are medians over 6 cells of the glass alone, which PET-MAD quenched and r²SCAN relaxed. They are from PBE0 with 1/ε∞ of exact exchange, in one snapshot of PET-MAD's zero-point and 300 K vibrations. The channel's edges are HSE06's at r²SCAN's lattice, with the valence edge raised as spin–orbit coupling raises r²SCAN's. The code is our DFT code, but for the channel's lattice and spin–orbit shift and the glass's ε∞, which are VASP's.", "check_against_measurements": {"summary": "This method failed its check, against internal photoemission from one group on 12 channels and photoemission from seven groups on silicon. Between channels, a change in the insulator's conduction edge over the channel's valence edge was 0.68 eV off (root mean square), where 0.5 was allowed and predicting no change gives 0.70. A change of insulator was 0.69 eV off for electrons, against 0.64, and 0.87 for holes, against 0.92. Without silica, both were about twice as far off as predicting no change. Against internal photoemission, the conduction edges of insulators other than silica lay 0.5 eV too low on silicon, on average, and 0.5 eV too high on germanium. Barriers for holes were 0.7 eV too high on average, and Al₂O₃'s and HfO₂'s on silicon 0.9 to 2.3 eV too high. Nine of the alloy channels weren't compared, SiGe among them. The channel's gap, which the barrier for electrons subtracts, is unchecked, as are the density, the permittivity and the bonds.", "properties": {}}, "caveats": ["The potential feels no long-range field, and it sets where the ions near the interface end up, and so the interface's dipole. Melting eight pairs again in r²SCAN moved their mean barriers by up to 0.7 eV, and the standard errors leave that out.", "A stack has a gap if r²SCAN gives it over 0.3 eV at its one k-point. The others are averaged in, and the mean is unsound if they are the majority.", "By our own rule, a cell is partly crystallised if its cations' strongest Bragg peak is over half a perfect crystal's. Glassy ones have 0.15 to 0.4 of it, and some lie between.", "The hybrid's gaps of these glasses can miss those of real films by about 2 eV either way. Silica's is 9.9 eV against a measured 8.9 (Afanas'ev and Stesmans, 2000)."], "this_stack": {"electron_barrier_ev": 4.227, "hole_barrier_ev": 3.326, "r2scan_gap_at_one_k_point_ev": 0.806}, "mean_of_all_stacks": {"electron_barrier_ev": 4.146, "hole_barrier_ev": 3.404, "percent_with_a_gap": 70.0}, "partly_crystallised": false, "strongest_bragg_peak_of_the_cations": 0.268, "mean_atom_of_the_channel_faces": {"bonds_to_insulator_anions": 2.0, "bonds_to_insulator_cations": 0.0, "bonds_along_the_face": 0.0, "share_with_under_four_bonds": 0.125}, "largest_force_left_ev_angstrom": 1.437, "quench_ps": 13.8, "structure_from_learned_potential": {"lattice_angstrom": [[11.361, 0.0, 0.0], [0.0, 11.361, 0.0], [0.0, 0.0, 34.223]], "sites_fractional": [["Ge", 0.0507, 0.9966, 0.4251], ["Ge", 0.2308, 0.2305, 0.414], ["Ge", 0.9744, 0.4681, 0.4145], ["Ge", 0.2931, 0.7757, 0.4262], ["Ge", 0.5109, 0.9844, 0.4142], ["Ge", 0.7572, 0.2712, 0.4155], ["Ge", 0.5224, 0.5224, 0.4086], ["Ge", 0.7284, 0.7288, 0.418], ["Ge", 0.1202, 0.3679, 0.3724], ["Ge", 0.3846, 0.126, 0.376], ["Ge", 0.1476, 0.868, 0.3759], ["Ge", 0.3724, 0.6348, 0.3739], ["Ge", 0.6326, 0.3797, 0.37], ["Ge", 0.8804, 0.1109, 0.3832], ["Ge", 0.6321, 0.8654, 0.3712], ["Ge", 0.8765, 0.6261, 0.3765], ["Ge", 0.9925, 0.24, 0.3341], ["Ge", 0.2556, 0.0037, 0.3331], ["Ge", 0.0047, 0.7527, 0.3352], ["Ge", 0.2493, 0.5004, 0.3337], ["Ge", 0.5022, 0.2523, 0.3327], ["Ge", 0.7556, 0.0013, 0.3346], ["Ge", 0.4993, 0.7496, 0.3309], ["Ge", 0.7569, 0.5062, 0.3312], ["Ge", 0.125, 0.125, 0.2905], ["Ge", 0.375, 0.375, 0.2905], ["Ge", 0.125, 0.625, 0.2905], ["Ge", 0.375, 0.875, 0.2905], ["Ge", 0.625, 0.125, 0.2905], ["Ge", 0.875, 0.375, 0.2905], ["Ge", 0.625, 0.625, 0.2905], ["Ge", 0.875, 0.875, 0.2905], ["Ge", 0.0, 0.0, 0.249], ["Ge", 0.25, 0.25, 0.249], ["Ge", 0.0, 0.5, 0.249], ["Ge", 0.25, 0.75, 0.249], ["Ge", 0.5, 0.0, 0.249], ["Ge", 0.75, 0.25, 0.249], ["Ge", 0.5, 0.5, 0.249], ["Ge", 0.75, 0.75, 0.249], ["Ge", 0.125, 0.375, 0.2075], ["Ge", 0.375, 0.125, 0.2075], ["Ge", 0.125, 0.875, 0.2075], ["Ge", 0.375, 0.625, 0.2075], ["Ge", 0.625, 0.375, 0.2075], ["Ge", 0.875, 0.125, 0.2075], ["Ge", 0.625, 0.875, 0.2075], ["Ge", 0.875, 0.625, 0.2075], ["Ge", 0.0, 0.25, 0.166], ["Ge", 0.25, 0.0, 0.166], ["Ge", 0.0, 0.75, 0.166], ["Ge", 0.25, 0.5, 0.166], ["Ge", 0.5, 0.25, 0.166], ["Ge", 0.75, 0.0, 0.166], ["Ge", 0.5, 0.75, 0.166], ["Ge", 0.75, 0.5, 0.166], ["Ge", 0.125, 0.125, 0.1245], ["Ge", 0.375, 0.375, 0.1245], ["Ge", 0.125, 0.625, 0.1245], ["Ge", 0.375, 0.875, 0.1245], ["Ge", 0.625, 0.125, 0.1245], ["Ge", 0.875, 0.375, 0.1245], ["Ge", 0.625, 0.625, 0.1245], ["Ge", 0.875, 0.875, 0.1245], ["Ge", 0.0048, 0.9967, 0.0815], ["Ge", 0.2471, 0.2533, 0.0842], ["Ge", 0.001, 0.5006, 0.0834], ["Ge", 0.2445, 0.756, 0.0814], ["Ge", 0.4965, 0.0017, 0.0831], ["Ge", 0.758, 0.2443, 0.0809], ["Ge", 0.5123, 0.4898, 0.086], ["Ge", 0.746, 0.7621, 0.0819], ["Ge", 0.1334, 0.3849, 0.0426], ["Ge", 0.3682, 0.1259, 0.0439], ["Ge", 0.1254, 0.8831, 0.0342], ["Ge", 0.3886, 0.6251, 0.0522], ["Ge", 0.6374, 0.3759, 0.0408], ["Ge", 0.8875, 0.1218, 0.0378], ["Ge", 0.6256, 0.8987, 0.0379], ["Ge", 0.8802, 0.6332, 0.045], ["Ge", 0.03, 0.2468, 0.0011], ["Ge", 0.2358, 0.0388, 0.9935], ["Ge", 0.976, 0.764, 0.9966], ["Ge", 0.292, 0.4911, 0.0083], ["Ge", 0.4806, 0.2688, 0.0077], ["Ge", 0.738, 0.0435, 0.99], ["Ge", 0.5116, 0.7365, 0.009], ["Ge", 0.7366, 0.5371, 0.0039], ["O", 0.7001, 0.9351, 0.7006], ["Si", 0.9063, 0.1379, 0.849], ["O", 0.0097, 0.3848, 0.5836], ["O", 0.9008, 0.4202, 0.7538], ["O", 0.586, 0.1124, 0.5228], ["O", 0.9061, 0.2706, 0.8336], ["O", 0.3341, 0.7326, 0.8358], ["O", 0.8134, 0.3832, 0.6203], ["O", 0.9954, 0.7097, 0.8749], ["O", 0.2776, 0.3032, 0.4562], ["O", 0.7946, 0.1041, 0.4938], ["Si", 0.7746, 0.2125, 0.9176], ["Si", 0.7528, 0.0982, 0.7851], ["Si", 0.2928, 0.2147, 0.6598], ["O", 0.1109, 0.7067, 0.4871], ["La", 0.753, 0.4162, 0.8133], ["Si", 0.0334, 0.7455, 0.7219], ["La", 0.057, 0.3672, 0.7974], ["Si", 0.2853, 0.626, 0.8634], ["Si", 0.3101, 0.6275, 0.6012], ["O", 0.2419, 0.1425, 0.6978], ["O", 0.5513, 0.755, 0.8602], ["Si", 0.2686, 0.706, 0.6842], ["O", 0.44, 0.1355, 0.8947], ["O", 0.261, 0.5306, 0.4745], ["O", 0.8382, 0.5157, 0.6828], ["O", 0.9841, 0.0945, 0.6917], ["Si", 0.1324, 0.9941, 0.8593], ["O", 0.1046, 0.518, 0.5315], ["Si", 0.3576, 0.6697, 0.9429], ["Si", 0.9382, 0.4911, 0.7155], ["O", 0.4578, 0.9187, 0.8124], ["Si", 0.1336, 0.9225, 0.7738], ["Si", 0.4342, 0.8316, 0.848], ["O", 0.1585, 0.5673, 0.8536], ["O", 0.7628, 0.181, 0.964], ["O", 0.6371, 0.0198, 0.7774], ["La", 0.1497, 0.0634, 0.5716], ["O", 0.6978, 0.9577, 0.9475], ["O", 0.1052, 0.7902, 0.7605], ["O", 0.0202, 0.9939, 0.7605], ["O", 0.9833, 0.3392, 0.9629], ["O", 0.8243, 0.5181, 0.9613], ["O", 0.0495, 0.4325, 0.6912], ["O", 0.6455, 0.2047, 0.8978], ["O", 0.0414, 0.0961, 0.8501], ["O", 0.8215, 0.9848, 0.5564], ["O", 0.2181, 0.3869, 0.739], ["O", 0.0431, 0.7486, 0.9501], ["O", 0.6379, 0.1366, 0.6751], ["O", 0.7245, 0.7644, 0.5689], ["La", 0.5282, 0.853, 0.7465], ["O", 0.0535, 0.8548, 0.5463], ["O", 0.5383, 0.3538, 0.8375], ["O", 0.1963, 0.5397, 0.6003], ["O", 0.6934, 0.2182, 0.8028], ["Si", 0.9765, 0.1137, 0.7385], ["O", 0.7619, 0.7745, 0.654], ["O", 0.4524, 0.2893, 0.5832], ["O", 0.4384, 0.5671, 0.6063], ["O", 0.4366, 0.2285, 0.6688], ["O", 0.4854, 0.634, 0.9251], ["O", 0.534, 0.4498, 0.6928], ["Si", 0.9523, 0.0735, 0.6466], ["O", 0.3424, 0.199, 0.766], ["O", 0.0341, 0.5109, 0.459], ["O", 0.7696, 0.794, 0.4607], ["O", 0.3964, 0.7726, 0.974], ["La", 0.5103, 0.1536, 0.8155], ["O", 0.2542, 0.9798, 0.7546], ["Si", 0.1148, 0.8398, 0.5047], ["Si", 0.0186, 0.5718, 0.8673], ["O", 0.8314, 0.0478, 0.8219], ["Si", 0.1286, 0.5668, 0.4885], ["Si", 0.1905, 0.437, 0.6951], ["O", 0.8152, 0.3483, 0.9115], ["O", 0.5934, 0.957, 0.6292], ["O", 0.2457, 0.3491, 0.6623], ["O", 0.3163, 0.9354, 0.5808], ["O", 0.3832, 0.5226, 0.8637], ["O", 0.4619, 0.4452, 0.448], ["Si", 0.3475, 0.4159, 0.4736], ["O", 0.6524, 0.4668, 0.7619], ["O", 0.52, 0.197, 0.9637], ["O", 0.9961, 0.5013, 0.9086], ["O", 0.6185, 0.6322, 0.9912], ["O", 0.3132, 0.7058, 0.5612], ["La", 0.4741, 0.0727, 0.5794], ["O", 0.6071, 0.0248, 0.4536], ["O", 0.1371, 0.1234, 0.4347], ["O", 0.487, 0.8557, 0.5412], ["La", 0.911, 0.8071, 0.5978], ["O", 0.0041, 0.1209, 0.5317], ["O", 0.8286, 0.8098, 0.9821], ["Si", 0.5004, 0.4445, 0.8706], ["Si", 0.7704, 0.803, 0.7001], ["O", 0.6873, 0.7399, 0.7317], ["O", 0.2521, 0.5639, 0.692], ["O", 0.8653, 0.371, 0.4331], ["Si", 0.6873, 0.0091, 0.6597], ["O", 0.9394, 0.517, 0.8339], ["La", 0.6883, 0.8773, 0.5163], ["Si", 0.3454, 0.8399, 0.5473], ["O", 0.2797, 0.5685, 0.9643], ["O", 0.3767, 0.3718, 0.9909], ["O", 0.2209, 0.3379, 0.5654], ["O", 0.1002, 0.9078, 0.8954], ["O", 0.616, 0.5381, 0.8753], ["La", 0.5899, 0.7398, 0.6142], ["O", 0.9117, 0.8146, 0.711], ["O", 0.0557, 0.9247, 0.4709], ["O", 0.5621, 0.2596, 0.7353], ["Si", 0.5259, 0.1712, 0.7009], ["O", 0.312, 0.0169, 0.949], ["Si", 0.3114, 0.0937, 0.7348], ["Si", 0.9071, 0.4286, 0.9362], ["Si", 0.0079, 0.8075, 0.908], ["Si", 0.904, 0.298, 0.5965], ["O", 0.326, 0.1551, 0.5391], ["Si", 0.3494, 0.026, 0.9038], ["O", 0.3001, 0.7191, 0.6377], ["O", 0.1297, 0.1459, 0.9786], ["O", 0.6835, 0.5604, 0.6265], ["O", 0.4823, 0.3672, 0.911], ["O", 0.8809, 0.8712, 0.9107], ["O", 0.8364, 0.1244, 0.7482], ["O", 0.8157, 0.0308, 0.6417], ["O", 0.4059, 0.9039, 0.8887], ["Si", 0.5903, 0.668, 0.8953], ["O", 0.4079, 0.8837, 0.4341], ["O", 0.4309, 0.4195, 0.7634], ["Si", 0.656, 0.1323, 0.4831], ["O", 0.257, 0.3521, 0.813], ["O", 0.9974, 0.6127, 0.7321], ["O", 0.3706, 0.7666, 0.7097], ["O", 0.1325, 0.758, 0.6878], ["O", 0.6966, 0.7325, 0.9189], ["Si", 0.772, 0.8382, 0.9385], ["Si", 0.8659, 0.1077, 0.537], ["O", 0.2568, 0.8708, 0.5102], ["Si", 0.5508, 0.4094, 0.7368], ["O", 0.66, 0.2502, 0.456], ["O", 0.8613, 0.1269, 0.8943], ["O", 0.2488, 0.0628, 0.8731], ["O", 0.449, 0.0588, 0.7203], ["O", 0.8279, 0.2268, 0.5636], ["Si", 0.8206, 0.5257, 0.6351], ["La", 0.5483, 0.409, 0.6296], ["O", 0.0286, 0.9767, 0.624], ["O", 0.2764, 0.1441, 0.621], ["O", 0.0564, 0.2142, 0.7559], ["O", 0.156, 0.9193, 0.8204], ["Si", 0.5195, 0.232, 0.9181], ["O", 0.2743, 0.6945, 0.9056], ["O", 0.6223, 0.6196, 0.4321], ["Si", 0.3144, 0.3453, 0.7714], ["Si", 0.3486, 0.2906, 0.5506], ["Si", 0.1312, 0.4463, 0.5712], ["O", 0.391, 0.3814, 0.5166], ["O", 0.9138, 0.6083, 0.6141], ["O", 0.9689, 0.199, 0.6238]]}, "structure_after_r2scan": {"lattice_angstrom": [[11.361, 0.0, 0.0], [0.0, 11.361, 0.0], [0.0, 0.0, 34.223]], "sites_fractional": [["Ge", 0.059, 0.994, 0.4218], ["Ge", 0.2326, 0.2325, 0.4114], ["Ge", 0.9714, 0.4695, 0.412], ["Ge", 0.3155, 0.7877, 0.4504], ["Ge", 0.5125, 0.9892, 0.413], ["Ge", 0.7474, 0.2775, 0.414], ["Ge", 0.5104, 0.538, 0.4092], ["Ge", 0.7304, 0.7361, 0.4149], ["Ge", 0.1188, 0.3691, 0.3715], ["Ge", 0.3826, 0.124, 0.3752], ["Ge", 0.1621, 0.8448, 0.373], ["Ge", 0.3505, 0.6493, 0.3714], ["Ge", 0.6185, 0.3868, 0.3688], ["Ge", 0.8752, 0.1145, 0.3808], ["Ge", 0.6272, 0.8677, 0.3697], ["Ge", 0.8757, 0.6276, 0.3753], ["Ge", 0.9926, 0.2403, 0.3334], ["Ge", 0.2546, 0.9996, 0.3327], ["Ge", 0.0035, 0.7513, 0.3332], ["Ge", 0.2485, 0.4994, 0.3322], ["Ge", 0.4987, 0.2502, 0.3316], ["Ge", 0.7535, 0.0005, 0.3331], ["Ge", 0.4958, 0.7474, 0.3303], ["Ge", 0.7543, 0.5061, 0.3313], ["Ge", 0.125, 0.125, 0.2905], ["Ge", 0.375, 0.375, 0.2905], ["Ge", 0.125, 0.625, 0.2905], ["Ge", 0.375, 0.875, 0.2905], ["Ge", 0.625, 0.125, 0.2905], ["Ge", 0.875, 0.375, 0.2905], ["Ge", 0.625, 0.625, 0.2905], ["Ge", 0.875, 0.875, 0.2905], ["Ge", 0.0, 0.0, 0.249], ["Ge", 0.25, 0.25, 0.249], ["Ge", 0.0, 0.5, 0.249], ["Ge", 0.25, 0.75, 0.249], ["Ge", 0.5, 0.0, 0.249], ["Ge", 0.75, 0.25, 0.249], ["Ge", 0.5, 0.5, 0.249], ["Ge", 0.75, 0.75, 0.249], ["Ge", 0.125, 0.375, 0.2075], ["Ge", 0.375, 0.125, 0.2075], ["Ge", 0.125, 0.875, 0.2075], ["Ge", 0.375, 0.625, 0.2075], ["Ge", 0.625, 0.375, 0.2075], ["Ge", 0.875, 0.125, 0.2075], ["Ge", 0.625, 0.875, 0.2075], ["Ge", 0.875, 0.625, 0.2075], ["Ge", 0.0, 0.25, 0.166], ["Ge", 0.25, 0.0, 0.166], ["Ge", 0.0, 0.75, 0.166], ["Ge", 0.25, 0.5, 0.166], ["Ge", 0.5, 0.25, 0.166], ["Ge", 0.75, 0.0, 0.166], ["Ge", 0.5, 0.75, 0.166], ["Ge", 0.75, 0.5, 0.166], ["Ge", 0.125, 0.125, 0.1245], ["Ge", 0.375, 0.375, 0.1245], ["Ge", 0.125, 0.625, 0.1245], ["Ge", 0.375, 0.875, 0.1245], ["Ge", 0.625, 0.125, 0.1245], ["Ge", 0.875, 0.375, 0.1245], ["Ge", 0.625, 0.625, 0.1245], ["Ge", 0.875, 0.875, 0.1245], ["Ge", 0.0022, 0.9975, 0.0812], ["Ge", 0.2468, 0.2522, 0.0843], ["Ge", 0.9995, 0.5007, 0.0837], ["Ge", 0.2422, 0.7559, 0.0818], ["Ge", 0.495, 0.0013, 0.0831], ["Ge", 0.7547, 0.2448, 0.081], ["Ge", 0.5097, 0.4913, 0.0859], ["Ge", 0.7461, 0.7608, 0.0815], ["Ge", 0.1273, 0.3803, 0.0428], ["Ge", 0.3639, 0.1221, 0.0431], ["Ge", 0.1187, 0.8789, 0.0333], ["Ge", 0.3804, 0.6212, 0.0517], ["Ge", 0.6307, 0.3726, 0.0399], ["Ge", 0.8781, 0.1173, 0.0377], ["Ge", 0.6176, 0.8902, 0.0378], ["Ge", 0.8747, 0.6273, 0.0438], ["Ge", 0.0211, 0.2411, 0.0025], ["Ge", 0.2268, 0.0356, 0.9934], ["Ge", 0.9656, 0.7599, 0.9952], ["Ge", 0.2844, 0.4852, 0.0087], ["Ge", 0.4737, 0.2653, 0.0068], ["Ge", 0.7302, 0.0249, 0.9888], ["Ge", 0.5027, 0.7302, 0.008], ["Ge", 0.728, 0.5328, 0.0034], ["O", 0.6855, 0.9369, 0.6942], ["Si", 0.8864, 0.1279, 0.8458], ["O", 0.9977, 0.389, 0.5796], ["O", 0.8799, 0.4182, 0.7506], ["O", 0.5838, 0.1048, 0.5182], ["O", 0.8848, 0.2608, 0.8308], ["O", 0.312, 0.7233, 0.8347], ["O", 0.8048, 0.381, 0.618], ["O", 0.9709, 0.6952, 0.8753], ["O", 0.2883, 0.3072, 0.4519], ["O", 0.7954, 0.1157, 0.4897], ["Si", 0.7593, 0.1985, 0.9165], ["Si", 0.7322, 0.0893, 0.7821], ["Si", 0.2764, 0.212, 0.6562], ["O", 0.0924, 0.7026, 0.4849], ["La", 0.7315, 0.4076, 0.8119], ["Si", 0.0137, 0.7427, 0.7184], ["La", 0.036, 0.3616, 0.7943], ["Si", 0.267, 0.6164, 0.8628], ["Si", 0.2975, 0.6267, 0.5994], ["O", 0.223, 0.1351, 0.6927], ["O", 0.5292, 0.743, 0.8599], ["Si", 0.2479, 0.7005, 0.6811], ["O", 0.4229, 0.1247, 0.8938], ["O", 0.2487, 0.535, 0.4676], ["O", 0.8171, 0.5175, 0.6796], ["O", 0.9629, 0.0958, 0.6881], ["Si", 0.115, 0.9865, 0.8558], ["O", 0.1099, 0.5105, 0.5283], ["Si", 0.3458, 0.6599, 0.9423], ["Si", 0.9166, 0.4897, 0.7123], ["O", 0.4395, 0.9067, 0.8105], ["Si", 0.1171, 0.9183, 0.7696], ["Si", 0.4139, 0.821, 0.8463], ["O", 0.1397, 0.5581, 0.8537], ["O", 0.7537, 0.1603, 0.9626], ["O", 0.6164, 0.0116, 0.7736], ["La", 0.1374, 0.0671, 0.5698], ["O", 0.6781, 0.9412, 0.9471], ["O", 0.0867, 0.7859, 0.757], ["O", 0.0038, 0.9893, 0.7559], ["O", 0.9694, 0.3342, 0.9653], ["O", 0.8113, 0.5118, 0.9601], ["O", 0.026, 0.4307, 0.6871], ["O", 0.6296, 0.1955, 0.8971], ["O", 0.0216, 0.0865, 0.8467], ["O", 0.8272, 0.9885, 0.5505], ["O", 0.1961, 0.3799, 0.7339], ["O", 0.0317, 0.7481, 0.9486], ["O", 0.6138, 0.137, 0.6686], ["O", 0.7277, 0.7679, 0.563], ["La", 0.5083, 0.8441, 0.7427], ["O", 0.0647, 0.8604, 0.5439], ["O", 0.5153, 0.3421, 0.835], ["O", 0.1836, 0.54, 0.5984], ["O", 0.6715, 0.2076, 0.8003], ["Si", 0.9552, 0.1087, 0.7351], ["O", 0.753, 0.7779, 0.6475], ["O", 0.4454, 0.2881, 0.5794], ["O", 0.4255, 0.567, 0.6042], ["O", 0.4159, 0.2365, 0.6682], ["O", 0.472, 0.6176, 0.9249], ["O", 0.5237, 0.4489, 0.6905], ["Si", 0.9362, 0.0761, 0.6428], ["O", 0.3224, 0.1931, 0.761], ["O", 0.0201, 0.5041, 0.4586], ["O", 0.7744, 0.8005, 0.4576], ["O", 0.3899, 0.7645, 0.9721], ["La", 0.4883, 0.1424, 0.8119], ["O", 0.2378, 0.9735, 0.7497], ["Si", 0.1093, 0.8352, 0.5013], ["Si", 1.0, 0.559, 0.867], ["O", 0.8117, 0.0379, 0.8184], ["Si", 0.1185, 0.5632, 0.4855], ["Si", 0.1672, 0.4317, 0.6904], ["O", 0.8016, 0.3343, 0.913], ["O", 0.5827, 0.9561, 0.622], ["O", 0.2185, 0.342, 0.6572], ["O", 0.3059, 0.9367, 0.57], ["O", 0.3642, 0.5125, 0.862], ["O", 0.462, 0.4661, 0.4513], ["Si", 0.3411, 0.4249, 0.4716], ["O", 0.63, 0.4627, 0.7613], ["O", 0.5067, 0.191, 0.9627], ["O", 0.982, 0.4859, 0.908], ["O", 0.6113, 0.6284, 0.9903], ["O", 0.3019, 0.7023, 0.5586], ["La", 0.4625, 0.0744, 0.5748], ["O", 0.6214, 0.0351, 0.4472], ["O", 0.1401, 0.1229, 0.4316], ["O", 0.4854, 0.8385, 0.538], ["La", 0.9068, 0.8043, 0.5949], ["O", 0.0038, 0.1321, 0.5266], ["O", 0.8169, 0.8017, 0.9805], ["Si", 0.4802, 0.4327, 0.8684], ["Si", 0.7544, 0.805, 0.6939], ["O", 0.6674, 0.7384, 0.7234], ["O", 0.2315, 0.5575, 0.6869], ["O", 0.8573, 0.3758, 0.4284], ["Si", 0.6714, 0.0119, 0.6538], ["O", 0.9201, 0.5054, 0.8335], ["La", 0.6897, 0.8849, 0.512], ["Si", 0.3446, 0.8297, 0.5428], ["O", 0.2657, 0.5638, 0.9652], ["O", 0.3718, 0.3699, 0.9902], ["O", 0.2111, 0.3326, 0.5674], ["O", 0.0817, 0.8948, 0.8901], ["O", 0.5973, 0.5253, 0.873], ["La", 0.5852, 0.738, 0.6059], ["O", 0.8939, 0.8143, 0.7069], ["O", 0.062, 0.9252, 0.468], ["O", 0.5486, 0.255, 0.7321], ["Si", 0.5076, 0.1699, 0.6974], ["O", 0.2949, 0.0071, 0.9478], ["Si", 0.2933, 0.0877, 0.7297], ["Si", 0.8931, 0.4173, 0.9366], ["Si", 0.9902, 0.7988, 0.9059], ["Si", 0.8959, 0.2995, 0.5933], ["O", 0.3159, 0.1604, 0.5342], ["Si", 0.3299, 0.017, 0.9023], ["O", 0.2821, 0.7201, 0.6349], ["O", 0.1215, 0.1433, 0.979], ["O", 0.6741, 0.5588, 0.6199], ["O", 0.4634, 0.3559, 0.9088], ["O", 0.8636, 0.863, 0.9095], ["O", 0.8148, 0.1153, 0.7449], ["O", 0.7982, 0.043, 0.6358], ["O", 0.3843, 0.895, 0.8865], ["Si", 0.5732, 0.6547, 0.8939], ["O", 0.4224, 0.898, 0.4427], ["O", 0.4091, 0.4128, 0.7581], ["Si", 0.6562, 0.1379, 0.4798], ["O", 0.2362, 0.3469, 0.808], ["O", 0.9763, 0.6107, 0.7288], ["O", 0.3481, 0.7586, 0.7078], ["O", 0.1124, 0.7531, 0.6841], ["O", 0.6827, 0.7184, 0.9165], ["Si", 0.7555, 0.825, 0.9369], ["Si", 0.8664, 0.1148, 0.5325], ["O", 0.2634, 0.8443, 0.5], ["Si", 0.5336, 0.4044, 0.7343], ["O", 0.6529, 0.2609, 0.4553], ["O", 0.8425, 0.1149, 0.8912], ["O", 0.2282, 0.056, 0.8722], ["O", 0.4318, 0.0553, 0.7153], ["O", 0.8223, 0.2296, 0.5596], ["Si", 0.8094, 0.5244, 0.6317], ["La", 0.5366, 0.4093, 0.6277], ["O", 0.0131, 0.9767, 0.6215], ["O", 0.2756, 0.1377, 0.6175], ["O", 0.0333, 0.2098, 0.753], ["O", 0.1431, 0.9177, 0.816], ["Si", 0.5028, 0.2218, 0.9167], ["O", 0.2614, 0.6841, 0.9052], ["O", 0.6188, 0.6315, 0.4284], ["Si", 0.2928, 0.339, 0.7663], ["Si", 0.3367, 0.2934, 0.5485], ["Si", 0.1234, 0.444, 0.5695], ["O", 0.3686, 0.3944, 0.5163], ["O", 0.9058, 0.6061, 0.6118], ["O", 0.9639, 0.1991, 0.6192]]}, "definitions": "The barrier for holes is the channel's valence edge less the insulator's, and that for electrons is the insulator's conduction edge less the channel's. By our own rule, the glass's valence edge passes over one filled level for every 20 anions, which in oxides usually puts it 0.2 to 0.7 eV under the highest, and with nitrogen can put it further. Its conduction edge passes over up to as many empty levels that are spread over fewer than ten atoms.", "run_times": ["r²SCAN and HSE06 on the channel's crystal in our DFT code (8 atoms): 44 s on 16 vCPUs (Intel Xeon).", "melt, quench and vibrations of the glass with PET-MAD, 6 runs (116 atoms): 2,178 to 2,872 s each on 4 vCPUs (AMD EPYC).", "r²SCAN relaxation of the glass in our DFT code, 6 runs (116 atoms): 149 to 492 s each on 16 vCPUs (AMD EPYC).", "levels of the glass in our DFT code, once with HSE06 and twice with dielectric-dependent PBE0, 6 runs (116 atoms): 288 to 485 s each on 16 vCPUs (AMD EPYC, Intel Xeon).", "melt and quench of the insulator on the channel with PET-MAD, 10 runs (249 atoms): 640 to 3,905 s each on 16 vCPUs (AMD EPYC, Intel Xeon).", "r²SCAN relaxation of the stack in our DFT code, 10 runs (249 atoms): 284 to 682 s each on 16 vCPUs (AMD EPYC, Intel Xeon)."]}